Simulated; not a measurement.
{"formula": "LaY3V4O16", "space_group": "C222", "property": "lattice thermal conductivity", "of": {"temperature_K": 600}, "method": {"name": "the phonons' Boltzmann equation with three-phonon, four-phonon and isotope scattering, and wave-like tunnelling between branches, on forces from r²SCAN", "program": "The DFT code, phono3py 4.13 and FourPhonon 1.3, with our own scripts for the force constants", "known_error": "In our test of r²SCAN near 300 K on 7 crystals with such strongly damped phonons, it was typically a factor of 1.4 from the measured value, and mostly too low."}, "notes": ["La and Y are ordered here on sites with like surroundings, over which a real sample may mix them at random. The conductivity is the ordered model's. Scattering by disorder is left out, so the disordered alloy's may be several times lower, above all where it mixes unlike masses.", "The conductivity is a mean over directions, for the perfect lattice as it is at 0 K, whether or not that survives to this temperature.", "The force constants were fitted to the forces in 70 randomly displaced supercells, with Born charges found by perturbation theory with r²SCAN.", "The strongest bonds set the cubic forces' share, which says little of a loosely held atom.", "The carriers' medians are weighted by the heat that each mode carries, and that of the free path needn't be the product of the other two. These medians follow whichever modes still carry the heat, so more scattering can raise them.", "Branches are counted from the lowest at each wavevector.", "The phonons' mesh has 350 wavevectors, and a listed mode's share of the heat is that of all its equivalent wavevectors together. The modes nearest Γ also stand for the longer waves that the mesh misses, so their shares, and those of the lowest frequencies, depend on the mesh.", "Tunnelling between branches is in the conductivity, and is left out of the shares of the heat and of the medians.", "An element's sites are numbered in the order in which the structure lists them.", "Wavevectors q are in the reciprocal axes of the conventional cell. After ≡ comes the shortest equivalent one.", "The remaining notes are on the crystal's structure and ground state.", "In our tests on thirteen oxides of pentavalent V, the gap in r²SCAN was from 13% narrower than the measured one to 30% wider, and more often wider."], "caution": "Some of these results are doubtful; see the notes after them.", "values": {"conductivity_W_per_m_K": 3.2, "conductivity_by_axis_W_per_m_K": {"a": 3.9, "b": 2.8, "c": 2.8}, "isotopically_pure_conductivity_W_per_m_K": 3.2, "conductivity_in_100_nm_grains_W_per_m_K": 2.7, "conductivity_by_axis_within_one_100_nm_grain_W_per_m_K": {"a": 3.4, "b": 2.4, "c": 2.4}, "frequency_below_which_heat_is_carried_in_100_nm_grains_cm-1": {"50%": 72, "90%": 296}, "percent_of_heat_by_the_lowest_three_branches_in_100_nm_grains": 66, "lattice_thermal_diffusivity_mm2_per_s": 1.2, "isochoric_heat_capacity_MJ_per_m3_K": 2.74, "heat_carriers": {"median_free_path_nm": 13, "median_speed_km_per_s": 3.4, "median_lifetime_ps": 3.3, "percent_of_heat_capacity_that_carries_half_the_heat": 0.98}, "frequency_below_which_heat_is_carried_cm-1": {"50%": 69, "90%": 201}, "percent_of_heat_by_frequency_cm-1": {"0 to 50": 31, "50 to 100": 45, "100 to 150": 8, "150 to 200": 6, "200 to 250": 1, "250 to 300": 1, "300 to 350": 2, "350 to 400": 1, "400 to 450": 0, "450 to 500": 0, "over 500": 5}, "percent_of_heat_by_branch": {"1": 27, "2": 23, "3": 20, "4": 4, "5": 2, "6": 2, "7 to 72": 21}, "modes_that_carry_the_most_heat": [{"branch": 3, "at": "q = (1/7, 1/5, 0)", "equivalent_wavevectors": 4, "frequency_cm-1": 71, "speed_km_per_s": 7.4, "lifetime_ps": 4.6, "percent_of_heat": 2.5}, {"branch": 3, "at": "q = (1/7, 0, 1/5)", "equivalent_wavevectors": 4, "frequency_cm-1": 71, "speed_km_per_s": 7.4, "lifetime_ps": 4.3, "percent_of_heat": 2.3}, {"branch": 3, "at": "q = (1/7, 1/5, 1/5)", "equivalent_wavevectors": 8, "frequency_cm-1": 82, "speed_km_per_s": 6.2, "lifetime_ps": 3.3, "percent_of_heat": 2.2}, {"branch": 3, "at": "q = (0, 1/5, 0)", "equivalent_wavevectors": 2, "frequency_cm-1": 39, "speed_km_per_s": 5.8, "lifetime_ps": 11, "percent_of_heat": 1.9}, {"branch": 1, "at": "q = (1/7, 1/5, 1/5)", "equivalent_wavevectors": 8, "frequency_cm-1": 28, "speed_km_per_s": 2.7, "lifetime_ps": 15, "percent_of_heat": 1.9}, {"branch": 3, "at": "q = (0, 0, 1/5)", "equivalent_wavevectors": 2, "frequency_cm-1": 39, "speed_km_per_s": 5.9, "lifetime_ps": 10, "percent_of_heat": 1.9}, {"branch": 3, "at": "q = (1/7, 0, 0)", "equivalent_wavevectors": 2, "frequency_cm-1": 63, "speed_km_per_s": 8.2, "lifetime_ps": 4.2, "percent_of_heat": 1.8}, {"branch": 1, "at": "q = (0, 0, 1/5)", "equivalent_wavevectors": 2, "frequency_cm-1": 20, "speed_km_per_s": 3.1, "lifetime_ps": 33, "percent_of_heat": 1.7}], "heat_capacity_weighted_anharmonic_linewidth_percent_of_frequency": 4.9, "cubic_forces_at_classical_thermal_displacements_percent_of_harmonic": 19, "four_phonon_percent_of_heat_carrying_phonons_scattering": 14, "tunnelling_percent_of_conductivity": 25}, "structure": {"cell": {"a": 6.353, "b": 10.169, "c": 10.232}, "sites": [["La", "2a", 0, 0, 0], ["Y", "2c", 0.5, 0, 0.5], ["Y", "4k", 0.25, 0.25, 0.2549], ["V", "2b", 0, 0.5, 0], ["V", "2d", 0, 0, 0.5], ["V", "4k", 0.25, 0.25, 0.7403], ["O", "8l", 0.0745, 0.1621, 0.831], ["O", "8l", 0.0768, 0.3428, 0.6518], ["O", "8l", 0.1656, 0.4064, 0.0931], ["O", "8l", 0.1719, 0.0914, 0.4089]], "relaxed_in": "r²SCAN", "starting_structure": "a guess, made by putting other elements into another crystal's structure, and relaxing or resizing it with learned potentials"}, "ground_state": {"method": "r²SCAN", "program": "dft", "energy_above_hull_meV_per_atom": 9, "magnetic_order": "none"}, "notes_on_the_results": {"notes": ["The conductivity would be 17% higher without four-phonon scattering, and 1% higher in the relaxation-time approximation.", "Our own correction for the longest sound waves, which phono3py's mesh samples poorly, gives 9% of the conductivity.", "The grains' walls are taken to scatter every phonon. The conductivity in grains includes 0.78 W/(m K) of tunnelling, which was calculated again with the walls' scattering added to the modes' widths. The values by axis within one grain include tunnelling.", "Tunnelling isn't calculated again for the mean values without four-phonon scattering and with one isotope of each element, but is held at 0.78 W/(m K).", "By the fitted force constants, the lowest optical mode at Γ is 84 cm⁻¹, with 86% of its kinetic energy on O (32% on O2 and 21% on O1); and the lowest mode of the waves that double the cell, at the zone-boundary point q = (1, 0, 0) ≡ (0, 1, 0), is 48 cm⁻¹, with 32% of its kinetic energy on Y (21% on Y2 and 11% on Y1), 25% on O, 22% on V (13% on V3) and 21% on La. A mode can be low because its atoms are heavy, so these shares needn't show which atom is held most loosely.", "At 600 K its phonons are strongly damped. Heat then also shifts their frequencies, which is left out, and can change the value by a third or more.", "A separate calculation of its harmonic spectrum, by frozen waves, found no imaginary mode at its own wavevectors."]}, "run_times": {"this_property": ["Drawing of randomly displaced supercells: 3 s on 4 vCPUs (AMD EPYC).", "r²SCAN single point, 68 runs: from 8 s (72 atoms, 4 k-points) to 26 s (120 atoms, 6 k-points) on 16 vCPUs, summing to 16 min.", "r²SCAN single point, 6 runs: from 20 s (72 atoms, 2 k-points) to 24 s (96 atoms, 1 k-point) on 4 vCPUs (AMD EPYC), summing to 2.1 min.", "r²SCAN DFPT permittivity and Born charges with their ground state (24 atoms, 32 k-points, further k-points of its own for the field's response): 17 s on 16 vCPUs (AMD EPYC).", "phono3py and FourPhonon, phonon Boltzmann transport with three-phonon scattering and randomly sampled four-phonon processes, after a fit of force constants to given forces (24 atoms, 350 three-phonon q-points): 6.3 min on 16 vCPUs (Intel Xeon).", "Together these used 6.1 vCPU-hours."]}}